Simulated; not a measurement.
{"formula": "CaMg2Bi2", "space_group": "P-3m1", "property": "point defect", "of": {"defect": "Li on Ca's site"}, "method": {"name": "HSE06 supercell at one k-point, with the atoms held where r²SCAN+rVV10 left them after a search in PBEsol, and corrected for its size", "program": "VASP 6.6.1, with our DFT code for the band gap and the permittivities, and pydefect 0.10.1 for the correction", "known_error": "Only two deep acceptors' levels were checked, which were 0.06 and 0.13 eV deeper than measured."}, "notes": ["Charges from +1 to −1 were calculated, in a supercell of 50 atoms whose images lie 11.2 Å apart. There, at one mean-value k-point, away from Γ, VASP relaxed six defect structures with PBEsol, and then, with r²SCAN+rVV10, the best at each charge that the defect held. A relaxation stops, often at its first step in the second functional, once it is predicted to gain under 4 meV more in the first or 8 meV in the second, and that gain is counted. One that runs out of steps may have up to 50 meV left. The size correction (after Kumagai and Oba) uses a static permittivity of 16.1 to 18.0 by axis.", "Only the nearest neighbours are listed, so longer bonds may be left out.", "A shallow level's depth isn't the hybrid's own, since the model takes its mass and permittivity from the study in r²SCAN.", "The remaining notes are on the crystal's structure and ground state.", "The ground state's two gaps alone don't show whether spin–orbit coupling has inverted the bands.", "Without spin–orbit coupling, the gap in r²SCAN+rVV10 of a compound of Pb, Bi or Po can be far wider than the real one, as it is in PbTe and Bi₂Te₃.", "With spin–orbit coupling a gap in r²SCAN+rVV10 is usually too narrow, unless the bands are inverted, so it needn't be nearer the real one than the gap without."], "caution": "Some of these results are doubtful; see the notes after them.", "structure": {"cell": {"a": 4.735, "c": 7.652}, "sites": [["Ca", "1a", 0, 0, 0], ["Mg", "2d", "1/3", "2/3", 0.3715], ["Bi", "2d", "1/3", "2/3", 0.7591]], "relaxed_in": "r²SCAN+rVV10", "starting_structure": "a measured one from the Crystallography Open Database"}, "values": {"host_band_gap_eV": 1.12, "stable_charges": [0, -1], "transition_levels": [{"charges": "0/-1", "above_valence_band_eV": 0.01, "below_conduction_band_eV": 1.1, "kind": "shallow acceptor"}]}, "ground_state": {"method": "r²SCAN+rVV10", "program": "our DFT code", "energy_above_hull_meV_per_atom": 0, "magnetic_order": "none"}, "notes_on_the_results": {"notes": ["VASP then ran HSE06 on two of the defect's structures and on the perfect cell, with the atoms held. Those are the states that were stable in r²SCAN or might become so, and the hybrid hasn't tested any other charge. The valence-band top is the perfect cell's highest level, moved by r²SCAN's step from its k-point to the true top, and the gap of 1.1 eV is HSE06's by our DFT code. These values leave out spin–orbit coupling, which narrows the ground state's gap by 0.58 eV.", "As the Fermi level rises through the gap, the defect's charge goes from 0 to −1. (0/−1) is shallow: no deeper state of its hole was found, and a hydrogen-like model with a calculated band mass of 0.29 free-electron masses binds it by roughly 0.014 eV. No positive state was found to be stable in the gap.", "Counting from the valence-band top, the study from r²SCAN+rVV10's energies, in the same gap, has (0/−1) shallow, about 0.014 eV from the valence-band top by a hydrogen-like model.", "At a charge of −1, it has 6 Bi at 3.23 to 3.27 Å and 6 Mg at 3.90 to 3.93 Å, where Ca had 6 Bi at 3.30 Å and 6 Mg at 3.94 Å.", "In HSE06 some of the charge is in a band at a charge of 0, so that state is left out.", "These further numbers aren't settled. A state at a charge of 0 isn't counted, since some of the charge is in a band. If it is counted, then by HSE06's own states, at 0 and −1, (0/−1) lies 0.04 eV inside the valence band. The energy of so spread a hole depends on the cell. At its one k-point, the perfect crystal's highest filled level lies 0.26 eV below the valence-band top, and the hole gains up to 0.09 eV by exchange with itself."]}, "run_times": {"this_property": ["Our DFT code, r²SCAN single point, 2 runs (5 atoms): 6 s (75 k-points) and 9 s (288 k-points) on 4 vCPUs (Intel Xeon).", "Our DFT code, r²SCAN single point with band energies, 3 runs (5 atoms): from 6 s (75 k-points, bands at 25 k-points) to 10 s (75 k-points, bands at 68 k-points) on 4 vCPUs, summing to 22 s.", "Our DFT code, HSE06 single point (5 atoms, 144 k-points): 21 s on 16 vCPUs (AMD EPYC).", "Our DFT code, r²SCAN DFPT Γ-point phonons, permittivity and Born charges with their ground state (5 atoms, 196 k-points, further k-points of its own for the field's response): 39 s on 16 vCPUs (AMD EPYC).", "pydefect, finite-size charge corrections, 6 runs: 2 to 4 s each on 4 vCPUs (Intel Xeon), summing to 17 s.", "Its runs, timed or not, include those on the perfect crystal, and the semilocal search for the defect's structures."]}}